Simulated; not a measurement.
{"formula": "ZnSnAs2", "space_group": "I-42d", "property": "core-level binding energy in X-ray photoemission", "of": {"line": "Zn 2p3/2"}, "method": {"name": "HSE06 without the valence electrons' spin–orbit coupling, with a core electron taken out of one atom in a supercell of 64 atoms, and the valence electrons relaxed (ΔSCF)", "program": "dft", "known_error": "In our tests without moments, this calculation in HSE06 put 15 measured lines of elements past Ti too low by 0.4 to 2.8 eV, so only differences between one element's crystals should be set against measurements."}, "notes": ["The hole leaves the supercell charged. The DFT code adds 0.13 eV for its periodic images, with the electrons' permittivity of 13.7 that it gives in r²SCAN.", "Counted from the valence band's top, an energy tells as much of that top as of the atom's charge, and a spectrum that is counted from the Fermi level would lie higher.", "The energies are the calculation's own, with no measured line to set their scale. In the supercell, the DFT code's search for a lower state of the electrons was off. Satellites, vibrations and surfaces are left out.", "The remaining notes are on the crystal's structure and ground state.", "The ground state's two gaps alone don't show whether spin–orbit coupling has inverted the bands.", "With spin–orbit coupling a gap in r²SCAN+rVV10 is usually too narrow, unless the bands are inverted, so it needn't be nearer the real one than the gap without."], "caution": "The crystal's structure or ground state is in some doubt; see the notes after the results.", "values": {"binding_energy_from_the_valence_band_top_eV": 1018.56, "counted_from": "the valence band's top"}, "structure": {"cell": {"a": 5.838, "c": 11.718}, "sites": [["Zn", "4a", 0, 0, 0], ["Sn", "4b", 0, 0, 0.5], ["As", "8d", 0.2261, 0.25, 0.125]], "relaxed_in": "r²SCAN+rVV10", "starting_structure": "a measured one from the Crystallography Open Database"}, "ground_state": {"method": "r²SCAN+rVV10", "program": "dft", "energy_above_hull_meV_per_atom": 0, "magnetic_order": "none"}, "notes_on_the_results": {"notes": ["The same calculation in plain r²SCAN gives 1024.09 eV. Part of that difference is the core's own, and alike in all of the element's crystals.", "The remaining notes are on the crystal's structure and ground state.", "In r²SCAN+rVV10, a gap as narrow as this crystal's is often half the real one, or less."]}, "run_times": {"this_property": ["HSE06 single point (8 atoms, 72 k-points): 24 s on 16 vCPUs (AMD EPYC).", "r²SCAN DFPT permittivity and Born charges with their ground state (8 atoms, 144 k-points, further k-points of its own for the field's response): 67 s on 16 vCPUs (AMD EPYC).", "pydefect, image-charge correction: 2 s on 4 vCPUs (AMD EPYC).", "HSE06 ΔSCF core-level binding energy from a ground state and a spin-polarised core-hole run (64 atoms, 9 k-points): 83 min on 32 vCPUs (Intel Xeon).", "r²SCAN+rVV10 single point (8 atoms, 72 k-points): 8 s on 4 vCPUs (AMD EPYC).", "r²SCAN single point (8 atoms, 72 k-points): 6 s on 4 vCPUs (AMD EPYC).", "r²SCAN ΔSCF core-level binding energy from a ground state and a spin-polarised core-hole run (64 atoms, 9 k-points): 3.1 min on 16 vCPUs (AMD EPYC).", "Together these used 45 vCPU-hours."]}}